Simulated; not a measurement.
{"formula": "NiInSn", "space_group": "F-43m", "property": "Bader charges", "method": {"name": "r²SCAN, with Bader's analysis of the density", "program": "our DFT code", "known_error": "In our tests on over 100 crystals, our DFT code's and VASP's mean charges of an element differed by 0.01 e in the median, and by about 0.3 e at most, in perchlorates, where our DFT code's match a calculation with all the electrons."}, "notes": ["A Bader charge is not an oxidation state: in a salt it's usually smaller, and in an alloy it also counts how the atoms share the space.", "Our own script averages the atoms' charges, and gives any maximum of the density on a bond between two like atoms of a non-metal or metalloid to those atoms.", "Electrons between the atoms, as in an electride, count as an atom's unless the density has a maximum there.", "The values leave out spin–orbit coupling."], "values": {"mean_charges_e": {"Ni": -0.57, "In": 0.42, "Sn": 0.16}, "mean_basin_volumes_Å3": {"Ni": 15.5, "In": 20.0, "Sn": 23.1}}, "structure": {"cell": {"a": 6.168}, "sites": [["Ni", "4a", 0, 0, 0], ["In", "4c", 0.25, 0.25, 0.25], ["Sn", "4d", 0.75, 0.75, 0.75]], "relaxed_in": "r²SCAN", "starting_structure": "a calculated one from the Open Quantum Materials Database"}, "ground_state": {"method": "r²SCAN", "program": "our DFT code", "energy_above_hull_meV_per_atom": 0, "magnetic_order": "none"}, "run_times": {"this_property": ["Our DFT code, r²SCAN single point with Bader charges (3 atoms, 15×15×15 k-mesh): 11 s on 4 vCPUs (AMD EPYC)."]}}